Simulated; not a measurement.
{"formula": "Co3O4", "space_group": "Fd-3m", "property": "the electronic and static permittivities, Born charges and optical vibrations at Γ", "method": {"name": "the dielectric response, starting from the crystal as relaxed in revPBE", "program": "our DFT code", "run_in": "revPBE", "as_run": ["Our DFT code calculated the response to a field and the vibrations at Γ by perturbation theory in revPBE, for the relaxed crystal, in its magnetic order. The k-mesh may be coarse for the vibrations. It wasn't refined further, since a small error in their forces would change the static permittivity by under 4%."], "by_quantity": ["birefringence: revPBE, of the electrons alone, at long wavelengths; in size", "refractive index: revPBE, of the electrons alone, at long wavelengths"], "in_general": "Perturbation theory gives the electronic permittivity and, except in most magnets, the Born charges. Where it can't take the ground state's functional, another stands in. Harmonic vibrations give the ions' part. Against measurements, r²SCAN's electronic permittivity was typically 5% off (HSE06's 2%), at worst 31% high or 66% low, and the top frequency 3%. Across 120 crystals, r²SCAN's static permittivity was typically 4% off below 20, and 21% above. Our DFT code gives the electrons' response and force constants. A repeat uses VASP. Our own scripts take slopes where runs give only forces or Berry phases, impose symmetry and sum rules, find the modes, and apply Gonze and Lee's formulas.", "caveats": ["In our tests r²SCAN's ε∞ was 7% above measurement in GaAs, but 29% in Cu₂O, whose band edge has d states."]}, "caution": "Some of these results are doubtful; see the notes after them.", "values": {"electronic_permittivity": 22.73, "static_permittivity": 27.5, "refractive_index": 4.768, "birefringence": 0, "lowest_optical_vibration_at_Γ_in_cm⁻¹": 178, "highest_vibration_at_Γ_without_the_longitudinal_shift_in_cm⁻¹": 608, "highest_vibration_at_Γ_with_the_longitudinal_shift_in_cm⁻¹": 608}, "structure": {"origin_choice": 2, "cell": {"a": 8.161}, "sites": [["Co", "8a", 0.125, 0.125, 0.125], ["Co", "16d", 0.5, 0.5, 0.5], ["O", "32e", 0.263, 0.263, 0.263]], "relaxed_in": "revPBE", "starting_structure": "a measured one from the Crystallography Open Database"}, "notes_on_the_results": {"notes": ["Our DFT code calculated the response to a field and the vibrations at Γ by perturbation theory in revPBE, for the relaxed crystal, in its magnetic order. The k-mesh may be coarse for the vibrations. It wasn't refined further, since a small error in their forces would change the static permittivity by under 4%.", "Electronic permittivity ε∞, with the ions held: 22.73. Well below the gap and above the vibrations, the mean gives a refractive index of 4.768. In revPBE, whose gaps are usually too narrow, the least direct gap is only 0.41 eV, so the index and the figures that follow from it may be too large. In our tests r²SCAN's ε∞ was 7% above measurement in GaAs, but 29% in Cu₂O, whose band edge has d states.", "Born charges in e, as means over directions: Co1 +2.60, Co2 +2.63 (principal values +2.17, +2.17 and +3.53), O −1.96 (principal values −2.08, −2.08 and −1.73).", "Static permittivity, with the ions free and the cell held: 27.5. Of the 4.79 that the ions add to the mean, 3.32 comes from the vibration at 508 cm⁻¹ (kinetic energy 67% O and 33% Co) and 1.26 from that at 207 cm⁻¹ (89% Co and 11% O). The polar vibrations' mean frequency, weighted by what each adds and taken over inverse squares, is 333 cm⁻¹.", "Optical vibrations at Γ, without the longitudinal shift, in cm⁻¹: 178 (×3), 207* (×3), 225 (×3), 328 (×2), 356* (×3), 408 (×3), 433, 437 (×2), 470 (×3), 470 (×3), 496 (×2), 508* (×3), 549 (×3), 571* (×3), 603, 608. Those marked * are infrared-active. The lowest one's kinetic energy is 93% Co, and the highest one's 100% O. With the field that a long polar wave brings, the polar vibrations reach 575 cm⁻¹ at most, so the highest frequency is still the 608 of one that isn't polar."], "on_the_method": {"caveats": ["In revPBE, whose gaps are usually too narrow, the least direct gap is only 0.41 eV, so the index and the figures that follow from it may be too large."]}}, "run_times": {"this_calculation": ["Our DFT code, revPBE DFPT Γ-point phonons, permittivity and Born charges with their ground state (14 atoms, 7×7×7 k-mesh, 12×12×12 k-mesh for the field's response in a reduced basis, spin-polarised): 7.2 min on 16 vCPUs (AMD EPYC)."]}}